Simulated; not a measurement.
{"formula": "Mg8Al", "space_group": "I4/mmm", "property": "optical response and colour of a metal", "method": {"name": "r²SCAN", "program": "dft", "known_error": "In our tests on 21 metals, its reflectance near 633 nm missed the measured one by 4 percentage points in the median, but by 19 to 28 in copper, TiN and AuAl₂, and in an earlier test by 38 in VN."}, "notes": ["The spectrum is that of independent particles, without local fields or spin–orbit coupling. The free electrons' damping isn't calculated, but taken as 0.1 eV. The transitions between bands are smeared by 0.1 eV, and their lifetimes, which would smooth peaks and dips, are left out.", "A reflectance is a flat surface's at normal incidence, and the colour is that of its mirror reflection in daylight. They and ε are means over polarisations. The film is free-standing and has that mean ε, and the sunlight is AM1.5G. The sphere is far smaller than the wavelength, and a value for a range is a mean over photon energy.", "The lowest plasmon is taken as the first energy at which ε₁ rises through zero with an ε₂ under 2, or under 5 if that zero is sharp. The strongest peak of energy loss can lie far higher. Over 8 eV ε₁ often grazes zero, so the plasmon can be many eV wide, and another zero could have counted. Its energy hasn't been tested against measurement."], "structure": {"cell": {"a": 9.404, "c": 4.436}, "sites": [["Mg", "8h", 0.3379, 0.3379, 0], ["Mg", "8i", 0.3282, 0, 0], ["Al", "2a", 0, 0, 0]], "relaxed_in": "r²SCAN", "starting_structure": "a calculated one from the Alexandria database"}, "values": {"unscreened_plasma_energy_of_free_electrons_eV": 6.99, "least_unscreened_plasma_energy_over_polarisations_eV": 6.92, "polarisation_of_plasmon_and_onset": "none, as they are those of the mean ε", "lowest_plasmon_eV": 11.4, "interband_onset_eV": null, "reflectance_percent": {"450 nm": 91, "550 nm": 91, "633 nm": 90, "650 nm": 90}, "permittivity_at_633_nm": {"ε1": -35, "ε2": 12}, "interband_ε2": {"0.5 eV": 165, "0.75 eV": 72, "1 eV": 46, "1.25 eV": 57, "1.5 eV": 30, "2 eV": 10, "3 eV": 2.6, "5 eV": 0.51}, "plasmonic_quality_−ε1/ε2_at_633_nm": 2.9, "colour_CIELAB": {"L*": 96, "a*": 0, "b*": 0, "C*": 0}, "sunlight_absorbed_by_an_opaque_piece_percent": 11, "daylight_through_a_10_nm_film_percent": 21, "width_of_hyperbolic_range_eV": 0.0, "absorption_of_a_small_sphere_in_water_um2_per_um3": {"400 to 700 nm": 4.3, "700 to 1350 nm": 1.3}, "mean_interband_ε2_from_800_to_2500_nm": 64}, "ground_state": {"method": "r²SCAN", "program": "dft", "energy_above_hull_meV_per_atom": 21, "magnetic_order": "none"}, "notes_on_the_results": {"notes": ["The free electrons' plasma energy is 6.99 eV (6.9 across c and 7.1 along c). With the transitions between bands, the lowest plasmon lies at 11.40 eV, where the mean ε₁ rises through zero and ε₂, with the free electrons' part, is 0.05.", "The mean ε₂ of the transitions between bands is already over 1 at 0.3 eV, the lowest energy that is looked at, so no onset is given. But it falls under 1 higher up. Counting only energies below 5 eV, it stays there longest from 4.00 eV, and that stretch lasts up to 20 eV, as far as is looked. A clear window, in which it stays under 1 just above the plasmon, is looked for only where the plasmon lies under 5 eV.", "At 633 nm, depending on the polarisation, it reflects 91% across c and 89% along c, a contrast of 2 points.", "The absorption of a small sphere of it in water has no strong, clear peak between 0.5 and 5 eV, but rises to 308 μm² per μm³ by 5 eV. The sphere's plasmon needs ε₁ near −3.5 and a small ε₂."]}, "run_times": {"this_property": ["r²SCAN single point with independent-particle optics (9 atoms, 320 k-points, 80-point k-mesh for the optics, 101 bands, k·p interpolation between the k-points): 59 s on 4 vCPUs (AMD EPYC)."]}}